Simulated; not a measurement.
{"title": "an adsorbed Ru atom taking Br from the terrace, and leaving as RuBr, on Ru(10-10) with 1 Br on the cell's terrace", "sort": "a metal adatom's uptake of a ligand, and its desorption", "process": "chemical etching, by neutral molecules or atoms in a vacuum, with no ions, light or solvent", "equation": "*Ru + *Br → RuBr(g)", "notation": "A star marks an atom or group that is bound to the metal, and (g) one molecule in the gas. The adatom is written with every ligand that touches it, whether or not that also touches the terrace.", "surface": "Ru(10-10), with one Ru adatom as *Ru, and 1 further Br on the terrace in each cell (1.1 per nm²). A learned potential relaxed 240 arrangements, and DFT 3 of the lowest that have just those ligands on the adatom, a further Br near it and a whole terrace. The lowest that kept those ligands and the terrace in DFT is used, and another form may be lower.", "series": [{"series": "A metal's adatom takes a ligand from the terrace and desorbs (the element that it takes: Br; the atoms of that element that it already has: 0; its other ligands, which are O atoms: 0; the atoms of that element on the cell's terrace: 1)", "what_changes": "the metal and its face", "here": "Ru on Ru(10-10)"}, {"series": "A metal's adatom takes a ligand from the terrace and desorbs (the metal and its face: Ru on Ru(10-10); the atoms of that element that it already has: 0; its other ligands, which are O atoms: 0; the atoms of that element on the cell's terrace: 1)", "what_changes": "the element that it takes", "here": "Br"}, {"series": "A metal's adatom takes a ligand from the terrace and desorbs (the metal and its face: Ru on Ru(10-10); the element that it takes: Br; its other ligands, which are O atoms: 0; the atoms of that element on the cell's terrace: 1)", "what_changes": "the atoms of that element that it already has", "here": 0}], "method": {"slab": "The slab was cut from the bulk crystal, with 8 atomic layers. The lowest 4 are held at the bulk's places. For this record DFT relaxed all but the 32 held atoms of the slab's 66 (Ru₆₅Br), in a periodic cell of 10.79 by 10.07 Å at 122° (0.92 nm²) that is 22.5 Å high.", "dft": "Plane-wave PAW DFT, with a cutoff of 510 eV (around which the plane waves fade out), a 3×3 mesh of k-points centred on Γ, Gaussian smearing of 0.2 eV and a dipole correction. Each gas is one molecule in a box, at the same cutoff. Structures were converged on r²SCAN+rVV10's own forces, to 0.03 eV/Å unless a doubt says otherwise, by our optimiser, in which a learned potential only chooses the next point. Each energy is then a single point with a search for lower electronic states, magnetic ones included.", "search": "Paths were searched with the potential PET-MAD (PET-MAD-S 1.6, learned from r²SCAN without spin), with D3(BJ) added. From 2 choices of reacting atoms it relaxed 103 poses with the bonds half made, tried to climb from 16 of them to saddles, and drove the bonds from 10 other starts, and found 13 paths, repeats included. The choices were of these sorts: with Br pulled along the terrace; with Br pulled off the terrace. 5 of the lowest paths were then tried in DFT. Each saddle has a negative curvature in DFT, and was followed down on both sides. A lower path, or another reaction altogether, may exist. Beside those counts, a second search from 37 new starts, with another learned potential, offered DFT two further paths. Lastly, a learned potential tried 147 hops, turns and uptakes, in search of a lower route, with any minima that the terrace's symmetry or an exchange of like atoms relates taken as one. DFT sized 1 route, by a few steps of relaxation at new minima, and across the proposed modes of new saddles. The record gives the best that DFT then followed, with each saddle converged and followed down on both sides. Not every saddle's vibrations were calculated, and at those without, only a few directions were tested for a second negative curvature.", "zero_point_terms": "They are harmonic, from the vibrations of 8 atoms at and around the reacting bonds, with all the others held.", "warnings": "The optimiser's points go through the program's interface for dynamics, which can warn of a trajectory's energy whenever the search jumps to an unrelated structure. A real change of electronic state at a given structure shows against its single point, and is then listed as a doubt."}, "known_errors": ["This sort of step hasn't been checked against measurements. In a related check of 14 measured bonds of H, O, Cl and I atoms to metals, r²SCAN+rVV10 overbound by a mean 12% (28% in the four with a halogen), where RPBE erred by 5%.", "In 25 such steps whose site and path were searched again, from other seeds and harder, the barrier moved by a mean 0.09 eV (16%). It fell by 0.1 to 0.2 eV in four, and rose by 0.1 to 0.5 eV in six. ", "Energies are electronic ones, extrapolated to no smearing, with no zero-point, thermal or entropy terms and no spin–orbit coupling. They hold for this slab and coverage, and the slab's size wasn't varied for this case.", "The adatom stands for one that a step edge, an ion or earlier etching has supplied, and the cost of making it isn't included. Real metals often etch through a thicker reacted layer, or as dimers and trimers, which weren't calculated."], "doubts": ["The leaving molecule has an open shell, for which semilocal DFT without spin–orbit coupling is less sure. That bears only on the energies to the gas.", "Some of these results are doubtful; see the notes after them."], "reacting_bonds": {"mechanism_searched": "The adatom binds one more Br, which may also stay bound to the terrace. The path ends at the adsorbed RuBr, if that has a minimum, and the desorption is then given only as an energy.", "bonds_to_form": ["Ru65–Br66"], "bonds_free_to_break_or_stay": ["Ru52–Br66", "Ru54–Br66", "Ru57–Br66", "Ru60–Br66"]}, "outcome": "Three saddles were found on the path. The step's largest rise is from the path's end to the products apart. The barrier's saddle is that of the approach across the terrace, with the new bond's atoms still 4.3 Å apart. At the path's end the new ligand is on 2 terrace atoms.", "values": [{"quantity": "barrier", "definition": "The energy of saddle 3 less that of the surface before the step. It's the path's largest rise from a minimum to a later saddle.", "eV": {"r²SCAN+rVV10": 0.34, "rev-vdW-DF2": 0.35, "RPBE": 0.46}, "agreement": "The slab's 2 methods with dispersion span 0.01 eV, or 3% of r²SCAN+rVV10's value.", "zero_point_term_to_add_eV": {"r²SCAN+rVV10": 0.0}}, {"quantity": "reverse barrier", "definition": "The energy of saddle 3 less that of the path's end. It's the largest such rise on the way back from the path's end, from a minimum that has the new bond, and before any clearly lower one that lacks it.", "eV": {"r²SCAN+rVV10": 0.47, "rev-vdW-DF2": 0.42, "RPBE": 0.49}, "agreement": "The slab's 2 methods with dispersion span 0.05 eV, or 11% of r²SCAN+rVV10's value.", "zero_point_term_to_add_eV": {"r²SCAN+rVV10": -0.01}}, {"quantity": "largest rise", "definition": "Each method's own largest rise from one state to a later one, between the reactants and the products, among the states that it calculated. In r²SCAN+rVV10 it's from the path's end to the products apart.", "eV": {"r²SCAN+rVV10": 6.44, "rev-vdW-DF2": 6.78, "RPBE": 5.4}, "agreement": "The slab's 2 methods with dispersion span 0.34 eV, or 5% of r²SCAN+rVV10's value.", "zero_point_term_to_add_eV": {"r²SCAN+rVV10": -0.04}}, {"quantity": "reaction energy", "definition": "The energy of the products apart less that of the surface before the step. It's negative where the step releases energy. The surface after was relaxed from an earlier path's end, and may not be in its lowest form.", "eV": {"r²SCAN+rVV10": 6.3, "rev-vdW-DF2": 6.71, "RPBE": 5.37}, "agreement": "The slab's 2 methods with dispersion agree on the sign, and span 0.41 eV, or 7% of r²SCAN+rVV10's value. RPBE, without dispersion, has the same sign as r²SCAN+rVV10.", "zero_point_term_to_add_eV": {"r²SCAN+rVV10": -0.04}}, {"quantity": "reaction energy before anything leaves", "definition": "The energy of the path's end less that of the surface before the step. The path's end may not be the adsorbed product's lowest form.", "eV": {"r²SCAN+rVV10": -0.13, "rev-vdW-DF2": -0.07, "RPBE": -0.03}, "zero_point_term_to_add_eV": {"r²SCAN+rVV10": 0.0}}, {"quantity": "desorption energy of what leaves", "definition": "The energy of the products apart less that of the path's end. It includes the surface's relaxation afterwards, and no barrier to it was searched for. The path's end may not be the adsorbed product's lowest form.", "eV": {"r²SCAN+rVV10": 6.44, "rev-vdW-DF2": 6.78, "RPBE": 5.4}, "agreement": "The slab's 2 methods with dispersion agree on the sign, and span 0.34 eV, or 5% of r²SCAN+rVV10's value. RPBE, without dispersion, has the same sign as r²SCAN+rVV10.", "zero_point_term_to_add_eV": {"r²SCAN+rVV10": -0.04}}], "rate_constants": {"about": "log₁₀ of rates in s⁻¹ over one saddle at one site, by harmonic transition-state theory. Each takes its method's energies, and r²SCAN+rVV10's quantum vibrations of the atoms that the zero-point terms cover, with those under 50 cm⁻¹ raised to that. The spread is that of the methods with dispersion. It isn't the whole error, since tunnelling, other paths, anharmonic motion and the other atoms' entropy are left out. None is given where a barrier is too low for the theory, or from a molecule that the method binds by under 3kT. They haven't been checked against measurements, and aren't rates of growth or etching.", "tables": [{"of": "From the surface before the step over saddle 3. The products lie above this saddle, so the whole step can be far slower.", "rates": [{"celsius": 25, "log10_per_second": {"r²SCAN+rVV10": 6.6, "rev-vdW-DF2": 6.4, "RPBE": 4.5}, "spread_in_decades": 0.2}, {"celsius": 250, "log10_per_second": {"r²SCAN+rVV10": 9.0, "rev-vdW-DF2": 8.9, "RPBE": 7.9}, "spread_in_decades": 0.1}, {"celsius": 600, "log10_per_second": {"r²SCAN+rVV10": 10.3, "rev-vdW-DF2": 10.2, "RPBE": 9.6}, "spread_in_decades": 0.1}]}, {"of": "Backwards from the path's end over saddle 3.", "rates": [{"celsius": 25, "log10_per_second": {"r²SCAN+rVV10": 4.5, "rev-vdW-DF2": 5.4, "RPBE": 4.2}, "spread_in_decades": 0.9}, {"celsius": 250, "log10_per_second": {"r²SCAN+rVV10": 7.9, "rev-vdW-DF2": 8.4, "RPBE": 7.8}, "spread_in_decades": 0.5}, {"celsius": 600, "log10_per_second": {"r²SCAN+rVV10": 9.7, "rev-vdW-DF2": 10.0, "RPBE": 9.6}, "spread_in_decades": 0.3}]}]}, "notes": ["A separate search found no form of the adsorbed product that lies more than 0.05 eV below the path's end in r²SCAN+rVV10.", "In rev-vdW-DF2 the atoms' moments differ much from r²SCAN+rVV10's in the surface before the step, the surface after the step, saddle 1, saddle 2, saddle 3 and the path's end.", "In RPBE the atoms' moments differ much from r²SCAN+rVV10's in the surface before the step, the surface after the step, saddle 1, saddle 2, saddle 3 and the path's end."], "states": {"about": "All of these are r²SCAN+rVV10's, unless a key names another method. An atom's number is its place in the cell, and a bonded neighbour is any atom within about 1.3 times the sum of the covalent radii, which at a saddle can be a mere contact. Energies count from the surface before the step, with any arriving gas far away. An imaginary wavenumber is from DFT's curvature along a direction that the optimiser's model gave, so its size is a lower limit. Atoms' moments are Hirshfeld's. Where a molecule has no bound empty level, its LUMO is a state of its box. A d band's centre is taken from 10 eV below the Fermi level to 5 eV above. The dipole is the whole cell's, and is positive where its positive end is on top.", "in_order": [{"state": "the surface before the step", "is": "a minimum", "energy_eV": 0.0, "lengths_Å": {"Ru65–Br66": 4.65, "Ru52–Br66": 4.52, "Ru54–Br66": 3.64, "Ru57–Br66": 2.53, "Ru60–Br66": 5.02}, "bonded_neighbours_Å": {"Ru52": "10 Ru at 2.60 to 2.70", "Ru54": "10 Ru at 2.60 to 2.70", "Ru57": "Br66 2.53, 8 Ru at 2.60 to 2.73", "Ru60": "8 Ru at 2.60 to 2.70", "Ru65": "Ru62 2.51, Ru49 2.52, Ru55 2.52, Ru63 2.54", "Br66": "Ru59 2.53, Ru57 2.53"}, "bader_charges_e": {"Ru52": -0.03, "Ru54": 0.0, "Ru57": 0.1, "Ru60": -0.04, "Ru65": 0.02, "Br66": -0.41}, "moments_muB": {"cell": -0.04, "Ru52": 0.01, "Ru54": 0.02, "Ru57": 0.48, "Ru60": 0.66, "Ru65": -1.46, "Br66": 0.0}, "work_function_eV": 4.66, "d_band_centres_from_the_fermi_level_eV": {"Ru52": -1.86, "Ru54": -1.87, "Ru57": -1.75, "Ru60": -1.65, "Ru65": -1.47}, "cell's_moment_by_method_muB": {"r²SCAN+rVV10": 0.0, "rev-vdW-DF2": 0.0, "RPBE": 0.0}, "dipole_e_Å": 0.11}, {"state": "the path's start", "is": "a minimum", "energy_eV": 0.0, "lengths_Å": {"Ru65–Br66": 4.65, "Ru52–Br66": 4.52, "Ru54–Br66": 3.64, "Ru57–Br66": 2.53, "Ru60–Br66": 5.02}}, {"state": "saddle 1", "is": "a saddle", "energy_eV": 0.09, "lengths_Å": {"Ru65–Br66": 5.14, "Ru52–Br66": 3.97, "Ru54–Br66": 2.86, "Ru57–Br66": 2.55, "Ru60–Br66": 4.06}, "angles_deg": {"Ru52–Br66–Ru65": 64, "Ru54–Br66–Ru65": 99, "Ru57–Br66–Ru65": 42, "Ru60–Br66–Ru65": 100}, "imaginary_wavenumber_per_cm": 29, "bonded_neighbours_Å": {"Ru52": "10 Ru at 2.61 to 2.72", "Ru54": "10 Ru at 2.61 to 2.72, Br66 2.86", "Ru57": "Br66 2.55, 8 Ru at 2.58 to 2.72", "Ru60": "8 Ru at 2.61 to 2.73", "Ru65": "Ru62 2.52, Ru49 2.52, Ru55 2.53, Ru63 2.53", "Br66": "Ru59 2.55, Ru57 2.55, Ru54 2.86"}, "bader_charges_e": {"Ru52": -0.02, "Ru54": 0.06, "Ru57": 0.07, "Ru60": -0.03, "Ru65": 0.01, "Br66": -0.4}, "moments_muB": {"cell": 0.09, "Ru52": -0.03, "Ru54": 0.05, "Ru57": 0.45, "Ru60": 0.72, "Ru65": -1.45, "Br66": 0.0}, "work_function_eV": 4.53, "dipole_e_Å": 0.18}, {"state": "intermediate 1", "is": "a minimum", "energy_eV": 0.09, "lengths_Å": {"Ru65–Br66": 5.2, "Ru52–Br66": 3.9, "Ru54–Br66": 2.75, "Ru57–Br66": 2.56, "Ru60–Br66": 3.94}}, {"state": "saddle 2", "is": "a saddle", "energy_eV": 0.31, "lengths_Å": {"Ru65–Br66": 5.08, "Ru52–Br66": 3.24, "Ru54–Br66": 2.56, "Ru57–Br66": 2.56, "Ru60–Br66": 3.12}, "angles_deg": {"Ru52–Br66–Ru65": 96, "Ru54–Br66–Ru65": 72, "Ru57–Br66–Ru65": 135, "Ru60–Br66–Ru65": 47}, "imaginary_wavenumber_per_cm": 57, "bonded_neighbours_Å": {"Ru52": "10 Ru at 2.61 to 2.76", "Ru54": "Br66 2.56, 10 Ru at 2.62 to 2.76", "Ru57": "Br66 2.56, 8 Ru at 2.57 to 2.74", "Ru60": "8 Ru at 2.59 to 2.75", "Ru65": "Ru49 2.51, Ru63 2.52, Ru62 2.52, Ru55 2.54", "Br66": "Ru57 2.56, Ru54 2.56"}, "bader_charges_e": {"Ru52": 0.01, "Ru54": 0.07, "Ru57": 0.04, "Ru60": 0.0, "Ru65": 0.0, "Br66": -0.4}, "moments_muB": {"cell": -0.62, "Ru52": -0.04, "Ru54": 0.05, "Ru57": 0.24, "Ru60": 0.66, "Ru65": -1.43, "Br66": 0.01}, "work_function_eV": 4.46, "dipole_e_Å": 0.21, "other_bonds_since_the_reactants": "Ru59–Br66 parted"}, {"state": "intermediate 2", "is": "a minimum", "energy_eV": 0.21, "lengths_Å": {"Ru65–Br66": 5.03, "Ru52–Br66": 2.66, "Ru54–Br66": 2.7, "Ru57–Br66": 2.65, "Ru60–Br66": 2.65}, "other_bonds_since_the_reactants": "Ru59–Br66 parted"}, {"state": "saddle 3", "is": "a saddle", "energy_eV": 0.34, "lengths_Å": {"Ru65–Br66": 4.34, "Ru52–Br66": 3.32, "Ru54–Br66": 2.56, "Ru57–Br66": 3.19, "Ru60–Br66": 2.56}, "angles_deg": {"Ru52–Br66–Ru65": 110, "Ru54–Br66–Ru65": 88, "Ru57–Br66–Ru65": 142, "Ru60–Br66–Ru65": 58}, "imaginary_wavenumber_per_cm": 54, "bonded_neighbours_Å": {"Ru52": "10 Ru at 2.62 to 2.75", "Ru54": "Br66 2.56, 10 Ru at 2.62 to 2.75", "Ru57": "8 Ru at 2.58 to 2.75", "Ru60": "Br66 2.56, 8 Ru at 2.57 to 2.75", "Ru65": "Ru63 2.49, Ru55 2.53, Ru49 2.53, Ru62 2.55", "Br66": "Ru60 2.56, Ru54 2.56"}, "bader_charges_e": {"Ru52": 0.01, "Ru54": 0.07, "Ru57": 0.0, "Ru60": 0.04, "Ru65": 0.01, "Br66": -0.4}, "moments_muB": {"cell": -0.68, "Ru52": -0.03, "Ru54": 0.05, "Ru57": 0.69, "Ru60": 0.28, "Ru65": -1.48, "Br66": 0.01}, "work_function_eV": 4.45, "dipole_e_Å": 0.21, "other_bonds_since_the_reactants": "Ru59–Br66 parted"}, {"state": "the path's end", "is": "a minimum", "energy_eV": -0.13, "lengths_Å": {"Ru65–Br66": 2.64, "Ru52–Br66": 4.65, "Ru54–Br66": 3.77, "Ru57–Br66": 5.14, "Ru60–Br66": 2.66}, "bonded_neighbours_Å": {"Ru52": "10 Ru at 2.59 to 2.70", "Ru54": "10 Ru at 2.60 to 2.70", "Ru57": "8 Ru at 2.60 to 2.71", "Ru60": "8 Ru at 2.62 to 2.71, Br66 2.66", "Ru65": "Ru63 2.48, Ru49 2.50, Ru55 2.56, Ru62 2.61, Br66 2.64", "Br66": "Ru62 2.60, Ru65 2.64, Ru60 2.66"}, "bader_charges_e": {"Ru52": -0.03, "Ru54": -0.01, "Ru57": -0.03, "Ru60": 0.06, "Ru65": 0.14, "Br66": -0.42}, "moments_muB": {"cell": 0.08, "Ru52": 0.06, "Ru54": 0.04, "Ru57": 0.72, "Ru60": 0.52, "Ru65": -1.36, "Br66": -0.02}, "work_function_eV": 4.62, "dipole_e_Å": 0.13, "other_bonds_since_the_reactants": "Ru62–Br66 formed, and Ru59–Br66 parted"}, {"state": "the surface after the step", "is": "a minimum", "bonded_neighbours_Å": {"Ru52": "10 Ru at 2.61 to 2.70", "Ru54": "10 Ru at 2.61 to 2.70", "Ru57": "8 Ru at 2.60 to 2.70", "Ru60": "8 Ru at 2.60 to 2.70"}, "bader_charges_e": {"Ru52": -0.03, "Ru54": -0.03, "Ru57": -0.05, "Ru60": -0.04}, "moments_muB": {"cell": 0.0, "Ru52": 0.0, "Ru54": 0.0, "Ru57": 0.77, "Ru60": 0.77}, "work_function_eV": 4.86, "cell's_moment_by_method_muB": {"r²SCAN+rVV10": 0.0, "rev-vdW-DF2": 0.0, "RPBE": 0.0}, "dipole_e_Å": 0.01}, {"state": "the leaving gas", "is": "a molecule of RuBr", "lengths_Å": {"Ru65–Br66": 2.34}, "bonded_neighbours_Å": {"Ru65": "Br66 2.34", "Br66": "Ru65 2.34"}, "bader_charges_e": {"Ru65": 0.44, "Br66": -0.44}, "moments_muB": {"molecule": 3.0, "Ru65": 2.81, "Br66": 0.19}, "homo_lumo_gap_eV": {"r²SCAN+rVV10": 1.3}}]}, "structures": {"about": "Positions in Å of the reacting groups and the atoms that hold them, with the vacuum along +z. The minima and saddles are r²SCAN+rVV10's. The slab is periodic in its plane, so two bonded atoms may be printed a cell apart.", "the path's start": "Ru49 4.07 5.33 13.01; Ru52 -1.35 1.03 13.01; Ru54 1.36 1.09 13.00; Ru55 1.33 5.31 13.01; Ru57 5.40 7.45 13.77; Ru59 2.69 -1.06 13.74; Ru60 0.00 3.19 13.71; Ru62 2.70 3.22 13.71; Ru63 2.67 7.42 13.73; Ru65 2.70 5.30 15.12; Br66 1.38 -1.11 15.90", "saddle 1": "Ru49 4.06 5.33 13.00; Ru52 -1.36 1.05 13.00; Ru54 1.35 1.08 13.03; Ru55 1.33 5.32 13.01; Ru57 5.38 7.41 13.76; Ru59 2.71 -1.11 13.73; Ru60 -0.02 3.20 13.72; Ru62 2.71 3.22 13.72; Ru63 2.68 7.42 13.72; Ru65 2.71 5.31 15.12; Br66 1.38 -0.09 15.64", "saddle 2": "Ru49 4.06 5.33 12.99; Ru52 -1.39 1.06 12.98; Ru54 1.37 1.07 13.01; Ru55 1.33 5.31 13.01; Ru57 5.38 7.40 13.76; Ru59 2.73 -1.10 13.71; Ru60 -0.02 3.20 13.75; Ru62 2.72 3.23 13.73; Ru63 2.67 7.41 13.72; Ru65 2.73 5.33 15.13; Br66 0.68 0.68 15.45", "saddle 3": "Ru49 4.07 5.32 13.01; Ru52 -1.38 1.05 12.98; Ru54 1.36 1.07 13.02; Ru55 1.33 5.31 13.00; Ru57 5.37 7.43 13.75; Ru59 2.73 -1.09 13.70; Ru60 -0.02 3.24 13.77; Ru62 2.73 3.24 13.74; Ru63 2.68 7.42 13.71; Ru65 2.69 5.37 15.13; Br66 0.76 1.50 15.47", "the path's end": "Ru49 4.05 5.31 13.01; Ru52 -1.35 1.05 13.01; Ru54 1.35 1.05 13.00; Ru55 1.34 5.33 13.00; Ru57 5.38 7.44 13.72; Ru59 2.70 -1.06 13.69; Ru60 -0.01 3.18 13.74; Ru62 2.70 3.21 13.75; Ru63 2.70 7.45 13.71; Ru65 2.75 5.42 15.14; Br66 1.40 3.33 16.00"}, "notes_on_the_results": {"doubts": ["Another form of this site took a further ligand with no barrier as DFT relaxed it, and ended 0.13 eV below the one that is used.", "In r²SCAN+rVV10 this slab is slightly lower with weak magnetic moments, which are probably an artefact of the functional.", "The program warned of the electronic state or energy of intermediate 1 (unconfirmed state).", "The program warned of the electronic state or energy of saddle 3 (unconfirmed state)."]}, "run_times": ["search for an adatom's site with the learned potential PET-MAD and D3(BJ), 2 runs (66 atoms): 285 to 645 s each on 16 vCPUs (AMD EPYC, Intel Xeon).", "r²SCAN+rVV10 relaxation, with the learned potential PET-MAD choosing the steps, 12 runs (64 to 66 atoms): 156 to 3,081 s each on 16 vCPUs (AMD EPYC, AMD EPYC 9755, Intel Xeon, Intel Xeon Platinum 8488C).", "r²SCAN+rVV10 single point, with a search for lower electronic states, 20 runs (64 to 66 atoms): 1,400 to 4,640 s each on 16 vCPUs (AMD EPYC, AMD EPYC 9755, Intel Xeon, Intel Xeon 6975P-C, Intel Xeon Platinum 8488C).", "r²SCAN+rVV10 relaxations of a molecule in the DFT code, from several shapes and spins (2 atoms): 791 s on 8 vCPUs (AMD EPYC).", "search for the step's paths with the learned potential PET-MAD and D3(BJ) (66 atoms): 577 s on 16 vCPUs (AMD EPYC).", "starts for a second search with the learned potential PET-MAD and D3(BJ) (66 atoms): 296 s on 8 vCPUs (Intel Xeon).", "searches for saddles and their ends with a learned potential, and not DFT, 6 runs (66 atoms): 4 to 44 s each on one shared H100.", "single points on a second search's paths with the learned potential PET-MAD and D3(BJ) (66 atoms): 40 s on 4 vCPUs (Intel Xeon).", "r²SCAN+rVV10 search for saddles and their ends in the DFT code, with the learned potential PET-MAD choosing the steps, 2 runs (66 atoms): 9,817 to 15,232 s each on 16 vCPUs (AMD EPYC 9755, Intel Xeon).", "r²SCAN+rVV10 relaxation of a molecule in the DFT code, with the learned potential PET-MAD choosing the steps, 2 runs (2 atoms): 52 to 103 s each on 8 vCPUs (AMD EPYC, AMD EPYC 9755).", "r²SCAN+rVV10 single point of a molecule in the DFT code, with a search for lower electronic states, 2 runs (2 atoms): 39 to 93 s each on 8 vCPUs (AMD EPYC, AMD EPYC 9755).", "rev-vdW-DF2 single point of a molecule in the DFT code, with a search for lower electronic states (2 atoms): 80 s on 8 vCPUs (Intel Xeon).", "RPBE single point of a molecule in the DFT code, with a search for lower electronic states (2 atoms): 109 s on 8 vCPUs (Intel Xeon).", "rev-vdW-DF2 single point, with a search for lower electronic states, 2 runs (66 atoms): 411 to 676 s each on 16 vCPUs (Intel Xeon, Intel Xeon 6975P-C).", "RPBE single point, with a search for lower electronic states, 2 runs (66 atoms): 399 to 477 s each on 16 vCPUs (Intel Xeon, Intel Xeon 6975P-C).", "rev-vdW-DF2 single points on 3 structures in the DFT code, with a search for lower electronic states (66 atoms): 843 s on 16 vCPUs (AMD EPYC).", "RPBE single points on 3 structures in the DFT code, with a search for lower electronic states (66 atoms): 1,270 s on 16 vCPUs (Intel Xeon).", "r²SCAN+rVV10 force constants by finite differences in the DFT code, 6 runs (64 to 66 atoms): 2,578 to 5,357 s each on 16 vCPUs (AMD EPYC, AMD EPYC 9755, Intel Xeon).", "r²SCAN+rVV10 force constants by finite differences in the DFT code (2 atoms): 194 s on 8 vCPUs (AMD EPYC 9755).", "relaxations with a learned potential, and not DFT (66 atoms): 1 s on one shared H100.", "r²SCAN+rVV10 rough relaxation of a proposed saddle across its mode in the DFT code, with the learned potential PET-MAD choosing the steps, 4 runs (66 atoms): 890 to 1,082 s each on 16 vCPUs (AMD EPYC 9755).", "r²SCAN+rVV10 rough relaxation of a proposed minimum in the DFT code, with the learned potential PET-MAD choosing the steps, 3 runs (66 atoms): 946 to 1,009 s each on 16 vCPUs (AMD EPYC 9755).", "rev-vdW-DF2 single points on 4 structures in the DFT code, with a search for lower electronic states (66 atoms): 2,315 s on 16 vCPUs (Intel Xeon 6975P-C).", "RPBE single points on 4 structures in the DFT code, with a search for lower electronic states (66 atoms): 3,217 s on 16 vCPUs (Intel Xeon Platinum 8259CL)."]}